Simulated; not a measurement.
{"series": "The resistance of the (30-34)[1-210] symmetric tilt boundary in hcp conductors", "what_changes": "the conductor, and with it any crystal structure and the boundary's lowest form, such as which element lies on its plane", "about": "These values are gathered from the members' own records, and the series may have further members that aren't given here. A pair of members is compared in the methods that have both. The methods disagree on it if two put it in opposite orders, each by more than any stated margin, and it's otherwise too close to tell if one is within that margin. Signs are counted likewise. A percentage is null where the mean size is within the margin. Agreement between methods doesn't show that they're right.", "quantities": [{"quantity": "the specific resistance at 300 K, in fΩ m²", "methods_and_checks": [{"for": ["Co (hcp)"], "about": "The resistance leaves out the perfect crystals' ballistic one. In a magnet each spin's resistance is found alone, and the two are combined in parallel. This method missed its lab check. As a share of what measured polycrystals show for each boundary crossed, which is itself uncertain by up to twofold, the median resistance of clean coincidence boundaries was about 90% in Al, 20% in Cu and 20% in Ni. Against less certain measurements it was about 50% in Au and 80% in Mo. Aluminium's coherent twin resisted 9 times as much as in its one measurement, in each of two programs. Earlier studies by this method missed too, as real boundaries in bulk metals resisted more than the calculated ones."}, {"for": ["Hf (hcp)", "Os (hcp)", "Re (hcp)"], "about": "Landauer transmission from plane-wave DFT, in r²SCAN, PBEsol, LAK (the meta-GGA of Lebeda, Aschebrock and Kümmel) and PBEsol+SOC (with spin–orbit coupling), across one flat, ordered boundary that r²SCAN relaxed from potentials' proposals. The resistance leaves out the perfect crystals' ballistic one. This method missed its lab check. As a share of what measured polycrystals show for each boundary crossed, which is itself uncertain by up to twofold, the median resistance of clean coincidence boundaries was about 90% in Al, 20% in Cu and 20% in Ni. Against less certain measurements it was about 50% in Au and 80% in Mo. Aluminium's coherent twin resisted 9 times as much as in its one measurement, in each of two programs. Earlier studies by this method missed too, as real boundaries in bulk metals resisted more than the calculated ones."}, {"for": ["Ru (hcp)", "Zr (hcp)"], "about": "Landauer transmission from plane-wave DFT, in r²SCAN, PBEsol and LAK (the meta-GGA of Lebeda, Aschebrock and Kümmel), across one flat, ordered boundary that r²SCAN relaxed from potentials' proposals. The resistance leaves out the perfect crystals' ballistic one. This method missed its lab check. As a share of what measured polycrystals show for each boundary crossed, which is itself uncertain by up to twofold, the median resistance of clean coincidence boundaries was about 90% in Al, 20% in Cu and 20% in Ni. Against less certain measurements it was about 50% in Au and 80% in Mo. Aluminium's coherent twin resisted 9 times as much as in its one measurement, in each of two programs. Earlier studies by this method missed too, as real boundaries in bulk metals resisted more than the calculated ones."}, {"for": ["Ti (hcp)"], "about": "Landauer transmission from plane-wave DFT, in r²SCAN, PBEsol and LDA, across one flat, ordered boundary that r²SCAN relaxed from potentials' proposals. The resistance leaves out the perfect crystals' ballistic one. This method missed its lab check. As a share of what measured polycrystals show for each boundary crossed, which is itself uncertain by up to twofold, the median resistance of clean coincidence boundaries was about 90% in Al, 20% in Cu and 20% in Ni. Against less certain measurements it was about 50% in Au and 80% in Mo. Aluminium's coherent twin resisted 9 times as much as in its one measurement, in each of two programs. Earlier studies by this method missed too, as real boundaries in bulk metals resisted more than the calculated ones."}], "members": [{"member": "Co (hcp)"}, {"member": "Hf (hcp)", "note": "In the transmission's longer slab r²SCAN leaves a force of 0.12 eV/Å on a relaxed atom.", "r²SCAN": 2.94, "PBEsol": 2.84, "LAK": 2.85, "PBEsol+SOC": 2.83}, {"member": "Os (hcp)", "note": "In the transmission's longer slab r²SCAN leaves a force of 0.16 eV/Å on a relaxed atom.", "r²SCAN": 0.615, "PBEsol": 0.604, "LAK": 0.66, "PBEsol+SOC": 0.684}, {"member": "Re (hcp)", "note": "The bicrystal in which it was searched was distorted even in its grains' middles, so thicker grains may have another form. In the transmission's longer slab r²SCAN leaves a force of 0.10 eV/Å on a relaxed atom.", "r²SCAN": 1.14, "PBEsol": 1.07, "LAK": 1.3, "PBEsol+SOC": 1.31}, {"member": "Ru (hcp)", "note": "In the transmission's longer slab r²SCAN leaves a force of 0.15 eV/Å on a relaxed atom.", "r²SCAN": 0.442, "PBEsol": 0.44, "LAK": 0.448}, {"member": "Ti (hcp)", "note": "In PBEsol and LDA: the program warned of lost moment.", "r²SCAN": 2.61, "PBEsol": 2.47, "LDA": 2.45}, {"member": "Zr (hcp)", "r²SCAN": 3.01, "PBEsol": 2.84, "LAK": 3.21}]}]}